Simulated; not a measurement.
{"material": "GaN/In₀.₂₅Ga₀.₇₅N on Mg₀.₁₈₇₅Zn₀.₈₁₂₅O(0001)", "family": "junctions of wurtzite nitrides and oxides", "design": {"substrate": "Mg0.1875Zn0.8125O", "face": "0001", "first": "GaN", "second": "In0.25Ga0.75N"}, "junction": "GaN/In₀.₂₅Ga₀.₇₅N on Mg₀.₁₈₇₅Zn₀.₈₁₂₅O(0001)", "substrate": "Mg0.1875Zn0.8125O", "face": "0001", "method": "VASP. Each layer is strained to the substrate's lattice and relaxed in r²SCAN+rVV10. Its band edges are HSE06's, plus the shift that spin–orbit coupling gives the valence edge in r²SCAN. A superlattice of the two, relaxed in r²SCAN, lines them up. An alloy's conduction edge is the centre of its lowest unfolded valley.", "check_against_measurements": {"summary": "Against ten measured wurtzite junctions, all with GaN or ZnO as one side, changes in the barrier for holes were worse than predicting none. That comes from ScAlN on GaN, which missed a second-hand value (Jin et al., 2020, as quoted by Lonergan et al., 2026) by 0.79 eV. Our DFT code gives the same barrier within 0.01, and the cause is unchecked. Scandium was left out of these rules after that was seen. The other nine missed by 0.07 on average, where their measured barriers average only 0.11 and none is over 0.25, so they miss the bar too. Of four barriers for electrons, two came out at about half the measured value, and one at over twice it. Larger barriers are unchecked, and the gaps weren't scored.", "properties": {"barrier for electrons": {"bar": "missed, with only four measured junctions against the six needed, which were 0.18 eV off on barriers that average 0.33", "least_change_taken_as_resolved": "0.35 eV"}, "barrier for holes": {"bar": "missed, with an error in a change of 0.25 eV, or 0.09 without one junction with scandium, where predicting no change has 0.17 and the bar is half of that", "least_change_taken_as_resolved": "0.35 eV"}}, "failed": {"barrier for holes, counting one junction with scandium, which was then left out of the family": "an error in a change of 0.25 eV, against a bar of 0.09 and 0.17 for predicting no change"}}, "limits": "The atoms are at rest and the interfaces abrupt. Each layer is taken as coherent and uniform, whether or not it could be grown so. This method's gaps are mostly too small, by up to about 0.3 eV in cubic III–V compounds, 0.5 in cubic II–VI ones and 0.9 in ZnO, so it can close a narrow gap that is really open. On this polar face the layers' polarisation gives them fields. The barriers are the steps at the interfaces, without those. An alloy's small cell can split its top valence bands without any strain, which lifts its valence edge. The small cell also mixes the valleys, so the conduction edge can lie 0.3 eV above the cell's lowest level, and is then uncertain by about 0.1. The line-up is the mean over two cuts of the alloy's cell, of which the first is shown.", "definition": "A barrier is the step in energy that a carrier meets in passing from the first layer into the second, as the mean of the superlattice's two interfaces. For electrons it is the second layer's conduction edge less the first's, and for holes the first layer's valence edge less the second's.", "barriers_eV": {"HSE06": {"electrons": -0.565, "holes": -0.178}, "HSE06 with spin–orbit coupling": {"electrons": -0.565, "holes": -0.174}}, "alignment_as_calculated": "of type I, with both carriers in the second layer, though its smaller barrier is near enough to zero for the method's error to change the type", "fields_along_0001_in_the_superlattices_layers_MV_per_cm": [2.3, -1.9], "first_layer": {"material": "GaN", "cell": "four atoms", "unstrained_a_by_Vegards_law_A": 3.182, "mean_strain_in_plane_percent": 1.48, "strain_along_growth_axis_percent": -0.69, "mean_tensile_stress_in_plane_GPa": 6.4, "mean_bond_lengths_A": {"Ga–N": 1.962}, "band_gap_eV": {"HSE06": 3.029, "HSE06 with spin–orbit coupling": 3.029}, "HSE06_valleys_above_conduction_edge_eV": {"Γ": [-0.0], "U": [2.31, 2.31, 2.31], "M": [3.06, 3.06, 3.06], "K": [3.41]}, "r2SCAN_splitting_of_top_two_valence_bands_eV": 0.082, "structure_before_relaxing": {"cell_A": [[3.229, 0.0, 0.0], [-1.614, 2.796, 0.0], [0.0, 0.0, 5.136]], "symbols": ["Ga", "N", "Ga", "N"], "positions_A": [[0.0, 1.864, 1.284], [0.0, 1.864, 3.21], [1.614, 0.932, 3.852], [1.614, 0.932, 0.642]]}, "structure_after_relaxing": {"cell_A": [[3.229, 0.0, 0.0], [-1.614, 2.796, 0.0], [0.0, 0.0, 5.145]], "symbols": ["Ga", "N", "Ga", "N"], "positions_A": [[0.0, 1.864, 1.273], [0.0, 1.864, 3.229], [1.614, 0.932, 3.846], [1.614, 0.932, 0.657]]}}, "second_layer": {"material": "In0.25Ga0.75N", "cell": "one special quasirandom structure of 32 atoms", "unstrained_a_by_Vegards_law_A": 3.272, "mean_strain_in_plane_percent": -1.31, "strain_along_growth_axis_percent": 0.93, "mean_tensile_stress_in_plane_GPa": -5.1, "mean_bond_lengths_A": {"Ga–N": 1.954, "In–N": 2.103}, "band_gap_eV": {"HSE06": 2.287, "HSE06 with spin–orbit coupling": 2.29}, "HSE06_valleys_above_conduction_edge_eV": {"Γ": [0.0], "U": [2.55, 2.55, 2.58], "K": [3.55], "M": [3.72, 3.73, 3.72]}, "r2SCAN_splitting_of_top_two_valence_bands_by_strain_and_the_cells_low_symmetry_eV": 0.055, "structure_before_relaxing": {"cell_A": [[6.458, 0.0, 0.0], [-3.229, 5.593, 0.0], [0.0, 0.0, 10.713]], "symbols": ["In", "N", "Ga", "N", "Ga", "N", "Ga", "N", "Ga", "N", "In", "N", "Ga", "N", "Ga", "N", "Ga", "N", "Ga", "N", "In", "N", "Ga", "N", "Ga", "N", "Ga", "N", "In", "N", "Ga", "N"], "positions_A": [[0.0, 1.864, 1.339], [0.0, 1.864, 3.348], [1.614, 0.932, 4.017], [1.614, 0.932, 0.67], [0.0, 1.864, 6.695], [0.0, 1.864, 8.704], [1.614, 0.932, 9.374], [1.614, 0.932, 6.026], [-1.614, 4.661, 1.339], [-1.614, 4.661, 3.348], [0.0, 3.729, 4.017], [0.0, 3.729, 0.67], [-1.614, 4.661, 6.695], [-1.614, 4.661, 8.704], [0.0, 3.729, 9.374], [0.0, 3.729, 6.026], [3.229, 1.864, 1.339], [3.229, 1.864, 3.348], [4.844, 0.932, 4.017], [4.844, 0.932, 0.67], [3.229, 1.864, 6.695], [3.229, 1.864, 8.704], [4.844, 0.932, 9.374], [4.844, 0.932, 6.026], [1.614, 4.661, 1.339], [1.614, 4.661, 3.348], [3.229, 3.729, 4.017], [3.229, 3.729, 0.67], [1.614, 4.661, 6.695], [1.614, 4.661, 8.704], [3.229, 3.729, 9.374], [3.229, 3.729, 6.026]]}, "structure_after_relaxing": {"cell_A": [[6.458, 0.0, 0.0], [-3.229, 5.593, 0.0], [0.0, 0.0, 10.727]], "symbols": ["In", "N", "Ga", "N", "Ga", "N", "Ga", "N", "Ga", "N", "In", "N", "Ga", "N", "Ga", "N", "Ga", "N", "Ga", "N", "In", "N", "Ga", "N", "Ga", "N", "Ga", "N", "In", "N", "Ga", "N"], "positions_A": [[0.012, 1.861, 1.329], [0.015, 1.774, 3.425], [1.605, 0.91, 4.025], [1.712, 0.877, 0.597], [-0.005, 1.834, 6.731], [-0.011, 1.845, 8.741], [1.617, 0.915, 9.39], [1.529, 0.867, 6.001], [-1.615, 4.678, 1.304], [-1.691, 4.729, 3.244], [-0.013, 3.757, 4.069], [-0.013, 3.837, 0.613], [-1.64, 4.66, 6.734], [-1.645, 4.654, 8.718], [-0.024, 3.732, 9.385], [-0.086, 3.676, 6.189], [3.22, 1.846, 1.34], [3.22, 1.855, 3.336], [4.856, 0.928, 3.983], [4.745, 0.89, 0.645], [3.237, 1.88, 6.708], [3.228, 1.875, 8.842], [4.829, 0.931, 9.444], [4.941, 0.979, 5.918], [1.607, 4.671, 1.3], [1.693, 4.715, 3.26], [3.243, 3.752, 3.922], [3.232, 3.719, 0.706], [1.665, 4.668, 6.771], [1.627, 4.654, 8.891], [3.238, 3.724, 9.479], [3.341, 3.792, 5.864]]}}, "superlattice_before_relaxing": {"cell_A": [[6.458, 0.0, 0.0], [-3.229, 5.593, 0.0], [0.0, 0.0, 31.526]], "symbols": ["Ga", "N", "Ga", "N", "Ga", "N", "Ga", "N", "Ga", "N", "Ga", "N", "Ga", "N", "Ga", "N", "Ga", "N", "Ga", "N", "Ga", "N", "Ga", "N", "Ga", "N", "Ga", "N", "Ga", "N", "Ga", "N", "Ga", "N", "Ga", "N", "Ga", "N", "Ga", "N", "Ga", "N", "Ga", "N", "Ga", "N", "Ga", "N", "In", "N", "Ga", "N", "Ga", "N", "Ga", "N", "Ga", "N", "In", "N", "Ga", "N", "Ga", "N", "Ga", "N", "Ga", "N", "In", "N", "Ga", "N", "Ga", "N", "Ga", "N", "In", "N", "Ga", "N", "In", "N", "Ga", "N", "Ga", "N", "In", "N", "Ga", "N", "Ga", "N", "Ga", "N", "Ga", "N"], "positions_A": [[-0.0, 1.864, 1.273], [0.0, 1.864, 3.229], [1.614, 0.932, 3.846], [1.614, 0.932, 0.657], [-0.0, 1.864, 6.418], [0.0, 1.864, 8.375], [1.614, 0.932, 8.991], [1.614, 0.932, 5.802], [-0.0, 1.864, 11.564], [0.0, 1.864, 13.52], [1.614, 0.932, 14.136], [1.614, 0.932, 10.947], [-1.614, 4.661, 1.273], [-1.614, 4.661, 3.229], [-0.0, 3.729, 3.846], [-0.0, 3.729, 0.657], [-1.614, 4.661, 6.418], [-1.614, 4.661, 8.375], [-0.0, 3.729, 8.991], [-0.0, 3.729, 5.802], [-1.614, 4.661, 11.564], [-1.614, 4.661, 13.52], [-0.0, 3.729, 14.136], [-0.0, 3.729, 10.947], [3.229, 1.864, 1.273], [3.229, 1.864, 3.229], [4.844, 0.932, 3.846], [4.844, 0.932, 0.657], [3.229, 1.864, 6.418], [3.229, 1.864, 8.375], [4.844, 0.932, 8.991], [4.844, 0.932, 5.802], [3.229, 1.864, 11.564], [3.229, 1.864, 13.52], [4.844, 0.932, 14.136], [4.844, 0.932, 10.947], [1.614, 4.661, 1.273], [1.615, 4.661, 3.229], [3.229, 3.729, 3.846], [3.229, 3.729, 0.657], [1.614, 4.661, 6.418], [1.615, 4.661, 8.375], [3.229, 3.729, 8.991], [3.229, 3.729, 5.802], [1.614, 4.661, 11.564], [1.615, 4.661, 13.52], [3.229, 3.729, 14.136], [3.229, 3.729, 10.947], [0.012, 1.861, 16.765], [0.015, 1.774, 18.861], [1.605, 0.91, 19.462], [1.712, 0.877, 16.033], [-0.005, 1.834, 22.167], [-0.011, 1.845, 24.177], [1.617, 0.915, 24.826], [1.529, 0.867, 21.437], [-1.615, 4.678, 16.74], [-1.691, 4.729, 18.68], [-0.013, 3.757, 19.506], [-0.013, 3.837, 16.049], [-1.64, 4.66, 22.17], [-1.645, 4.654, 24.154], [-0.024, 3.732, 24.821], [-0.086, 3.676, 21.625], [3.22, 1.846, 16.776], [3.22, 1.855, 18.772], [4.856, 0.928, 19.419], [4.745, 0.89, 16.081], [3.237, 1.88, 22.144], [3.228, 1.875, 24.278], [4.829, 0.931, 24.88], [4.941, 0.979, 21.354], [1.607, 4.671, 16.736], [1.693, 4.715, 18.696], [3.243, 3.752, 19.358], [3.232, 3.719, 16.142], [1.665, 4.668, 22.207], [1.627, 4.654, 24.328], [3.238, 3.724, 24.915], [3.341, 3.792, 21.301], [0.012, 1.861, 27.492], [0.015, 1.774, 29.588], [1.605, 0.91, 30.188], [1.712, 0.877, 26.76], [-1.615, 4.678, 27.467], [-1.691, 4.729, 29.407], [-0.013, 3.757, 30.232], [-0.013, 3.837, 26.776], [3.22, 1.846, 27.503], [3.22, 1.855, 29.499], [4.856, 0.928, 30.146], [4.745, 0.89, 26.808], [1.607, 4.671, 27.463], [1.693, 4.715, 29.423], [3.243, 3.752, 30.085], [3.232, 3.719, 26.869]]}, "superlattice_after_relaxing": {"cell_A": [[6.458, 0.0, 0.0], [-3.229, 5.593, 0.0], [0.0, 0.0, 31.526]], "symbols": ["Ga", "N", "Ga", "N", "Ga", "N", "Ga", "N", "Ga", "N", "Ga", "N", "Ga", "N", "Ga", "N", "Ga", "N", "Ga", "N", "Ga", "N", "Ga", "N", "Ga", "N", "Ga", "N", "Ga", "N", "Ga", "N", "Ga", "N", "Ga", "N", "Ga", "N", "Ga", "N", "Ga", "N", "Ga", "N", "Ga", "N", "Ga", "N", "In", "N", "Ga", "N", "Ga", "N", "Ga", "N", "Ga", "N", "In", "N", "Ga", "N", "Ga", "N", "Ga", "N", "Ga", "N", "In", "N", "Ga", "N", "Ga", "N", "Ga", "N", "In", "N", "Ga", "N", "In", "N", "Ga", "N", "Ga", "N", "In", "N", "Ga", "N", "Ga", "N", "Ga", "N", "Ga", "N"], "positions_A": [[-0.006, 1.835, 1.262], [-0.004, 1.846, 3.217], [1.613, 0.93, 3.843], [1.618, 0.915, 0.614], [-0.0, 1.864, 6.412], [0.002, 1.866, 8.366], [1.614, 0.933, 8.991], [1.616, 0.931, 5.794], [0.004, 1.869, 11.581], [0.005, 1.872, 13.546], [1.643, 0.932, 14.124], [1.616, 0.937, 10.946], [-1.638, 4.657, 1.283], [-1.63, 4.659, 3.231], [-0.003, 3.721, 3.822], [-0.005, 3.726, 0.783], [-1.612, 4.658, 6.412], [-1.61, 4.662, 8.366], [0.002, 3.728, 8.992], [-0.001, 3.725, 5.783], [-1.614, 4.662, 11.56], [-1.616, 4.661, 13.511], [0.007, 3.757, 14.141], [0.005, 3.731, 10.946], [3.225, 1.862, 1.239], [3.226, 1.863, 3.203], [4.839, 0.929, 3.843], [4.829, 0.915, 0.609], [3.228, 1.86, 6.421], [3.231, 1.863, 8.372], [4.848, 0.933, 8.99], [4.841, 0.931, 5.795], [3.234, 1.874, 11.552], [3.237, 1.88, 13.498], [4.828, 0.931, 14.133], [4.851, 0.936, 10.944], [1.628, 4.658, 1.282], [1.623, 4.659, 3.231], [3.226, 3.72, 3.853], [3.223, 3.725, 0.579], [1.611, 4.658, 6.412], [1.614, 4.662, 8.366], [3.231, 3.731, 8.981], [3.228, 3.723, 5.802], [1.623, 4.663, 11.56], [1.628, 4.663, 13.512], [3.234, 3.73, 14.156], [3.233, 3.734, 10.931], [0.015, 1.863, 16.759], [0.019, 1.778, 18.862], [1.609, 0.916, 19.46], [1.729, 0.891, 16.056], [-0.004, 1.837, 22.168], [-0.013, 1.846, 24.185], [1.611, 0.913, 24.833], [1.528, 0.869, 21.442], [-1.608, 4.686, 16.737], [-1.689, 4.733, 18.685], [-0.008, 3.762, 19.5], [0.011, 3.851, 16.086], [-1.638, 4.661, 22.171], [-1.646, 4.654, 24.162], [-0.028, 3.73, 24.829], [-0.086, 3.678, 21.626], [3.234, 1.858, 16.78], [3.229, 1.862, 18.783], [4.863, 0.935, 19.427], [4.748, 0.89, 16.071], [3.235, 1.879, 22.147], [3.222, 1.872, 24.286], [4.826, 0.931, 24.878], [4.942, 0.981, 21.366], [1.627, 4.681, 16.752], [1.705, 4.723, 18.714], [3.251, 3.756, 19.368], [3.237, 3.726, 16.128], [1.662, 4.668, 22.208], [1.621, 4.653, 24.334], [3.235, 3.723, 24.91], [3.342, 3.793, 21.314], [-0.001, 1.854, 27.507], [-0.007, 1.757, 29.614], [1.614, 0.916, 30.176], [1.702, 0.874, 26.775], [-1.63, 4.673, 27.476], [-1.716, 4.72, 29.429], [-0.007, 3.761, 30.193], [-0.022, 3.833, 26.794], [3.217, 1.847, 27.495], [3.218, 1.857, 29.491], [4.826, 0.914, 30.166], [4.739, 0.888, 26.808], [1.606, 4.67, 27.456], [1.699, 4.716, 29.417], [3.219, 3.736, 30.115], [3.226, 3.717, 26.866]]}, "run_times": ["r²SCAN+rVV10 relaxation of a strained layer in VASP, 2 runs (4 to 32 atoms): 91 to 2,500 s each on 16 vCPUs (AMD EPYC).", "r²SCAN and HSE06 levels of a strained layer in VASP, 2 runs (4 to 32 atoms): 470 to 3,186 s each on 16 vCPUs (AMD EPYC).", "r²SCAN levels of a strained layer, without and with spin–orbit coupling, in VASP, 2 runs (4 to 32 atoms): 59 to 1,552 s each on 16 vCPUs (AMD EPYC).", "r²SCAN relaxation of the superlattice in VASP, 2 runs (96 atoms): 2,529 to 2,778 s each on 60 vCPUs (Intel Xeon)."]}